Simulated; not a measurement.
{"property": "binding energies and charge levels of a defect pair", "host": "zinc-blende GaSb", "formula": "GaSb", "space_group": "F-43m", "defect": "Si on a site of Sb next to a vacancy of Sb", "symbol": "Si_Sb–v_Sb", "method": "The defects' values and the gaps are calculated by DFT, and not measured. The main ones are the hybrid HSE06's, with r²SCAN's beside them where those were obtained. The program is the DFT code, a plane-wave PAW code, at 420 eV, with one mean-value k-point in each supercell. In every functional the cell is held at r²SCAN's lattice, and the host's sites and the distances between them are r²SCAN's. At each charge r²SCAN relaxed many starts in the small cell (sites, bonds made or broken, spins and random moves), and the best of those in the main cell. HSE06 then relaxed the best few at the charges that might be stable, with further starts where a carrier might settle on one atom. In the main cell the lowest states' energies add r²SCAN's change from that k-point to a 2×2×2 mesh. Charged cells have Kumagai and Oba's correction (Phys. Rev. B 89, 195205), by our own code, with the static permittivity. Band edges are the perfect crystal's in the same functional, a hybrid's from a coarse mesh plus r²SCAN's change to a fine one, and they aren't shifted to the measured gap. As a check of the size, r²SCAN's lowest structures were relaxed again in the large cell. There is no spin–orbit coupling, dispersion term or vibrational energy. Each run's spin is collinear and fixed. Open shells with no net spin were tried only on dangling bonds in a covalent crystal, or where some moments had turned over by themselves. Holes on separate anions were mostly tried only with parallel spins, so their net spin is undecided.", "known_error": "Against 60 measured levels of pairs, most of them in Si and none a deep one in an oxide, this method's HSE06 missed by 0.09 eV on average and by at most 0.42, so close levels or spins may be in the wrong order, and 14 of the 60 came out metastable or at or beyond a band's edge. Against 18 measured binding energies HSE06 missed by 0.21 eV on average and by at most 0.74, nearly always binding too strongly. Other functionals' values weren't checked against measurements. Levels in wide-gap oxides and nitrides are probably less sure, since they move with the share of exact exchange. The large cell moved about 95% of r²SCAN's levels and bindings by 0.09 eV or less, though it tends to move a layered host's further. Searching 61 defects again, with three times the random moves, found a lower state in HSE06 for 5 of them, by 0.2 to 0.5 eV, and at 7 of 183 stable charges.", "definitions": "The two parts are nearest neighbours of their kinds of site, and an interstitial lies beside its partner or on an atom beside it. A binding energy is the separate parts' energy less the pair's, so it's positive where they attract. At a fixed charge the parts share it in the cheapest way that their counted states allow, which may leave a hole (h⁺) or an electron (e⁻) to the crystal. At a given Fermi level each has its own stable charge, and electrons come and go at that level. A neutral defect is the lowest of its neutral state and its charged ones with their carriers given to the crystal, at the band's edge or self-trapped. Each charge has the lowest sites, shape and spin that were found for it, so a level may join states on unlike sites. Levels are thermodynamic. Stable charges, structures and unlabelled values are HSE06's. A level at or just beyond an edge is of a localised state, and may lie inside the real gap, above all where HSE06's is too narrow. Another functional's values are for the same charges, from its own valence band, and may lie outside its own gap. They're left out where no such state was obtained in it, or its lowest isn't counted. A state isn't counted if a carrier has over 30% of its weight spread on the far half of the atoms, so shallow, hydrogen-like levels are missing, and such a donor or acceptor shows as charged across the gap. Nor is one in which the host breaks down at an extreme charge, by joining its anions with more holes than the parts bring or by further atoms leaving their sites, though most that have a milder charge's shape do count, as do most pairs with v_O at +2. Such states weren't searched in full. A state's energy is its cell's less the perfect cell's, with its electrons exchanged at the valence band's top and no reservoir for its atoms. Its nearest atoms are in Å from its middle. An atom's moment is the spin in its share of the cell, which can be a neighbour's dangling bond's. A small v is a vacancy.", "notes_with_values_in_HSE06_unless_they_name_another_method": ["Some of these results are doubtful; see the notes after them."], "band_gap_eV": {"HSE06": 0.76, "r2SCAN": 0.41}, "binding_energies": {"at_fixed_charge": [{"reaction": "Si_Sb(-1) + v_Sb(+1) + 2 h⁺ → Si_Sb–v_Sb(+2)", "binding_eV": {"HSE06": 0.51}}, {"reaction": "Si_Sb(-1) + v_Sb(+1) → Si_Sb–v_Sb(0)", "binding_eV": {"HSE06": 0.33, "r2SCAN": 0.31, "r2SCAN_in_the_large_cell": 0.32}}, {"reaction": "Si_Sb(-1) + v_Sb(-1) → Si_Sb–v_Sb(-2)", "binding_eV": {"HSE06": -0.04, "r2SCAN": -0.04, "r2SCAN_in_the_large_cell": -0.08}}], "by_fermi_level_in_HSE06": [{"fermi_level": "the valence band's top", "reaction": "Si_Sb(-1) + v_Sb(+1) → Si_Sb–v_Sb(+2) + 2 e⁻", "binding_eV": {"HSE06": 0.51}}, {"fermi_level": "mid-gap", "reaction": "Si_Sb(-1) + v_Sb(+1) → Si_Sb–v_Sb(0)", "binding_eV": {"HSE06": 0.33}}, {"fermi_level": "the conduction band's bottom", "reaction": "Si_Sb(-1) + v_Sb(-1) → Si_Sb–v_Sb(-2)", "doubt": "Undecided, since in HSE06 it would move by -1.1 eV with the rearranged states that aren't counted.", "binding_eV": {"HSE06": -0.04}}], "between_neutral_defects_in_HSE06": {"binding_eV": {"HSE06": 0.84}, "with_their_carriers_in_the_crystal": ["Si_Sb(-1)"]}}, "stable_charges_in_HSE06": [2, 0, -2], "charge_transition_levels": [{"transition": "(+2/0)", "above_valence_band_eV": {"HSE06": 0.09, "r2SCAN": -0.14, "r2SCAN_in_the_large_cell": -0.15}, "below_conduction_band_in_HSE06_eV": 0.67}, {"transition": "(0/-2)", "above_valence_band_eV": {"HSE06": 0.59, "r2SCAN": 0.37, "r2SCAN_in_the_large_cell": 0.37}, "below_conduction_band_in_HSE06_eV": 0.17}], "levels_of_metastable_charges_between": [{"transition": "(+2/+1)", "above_valence_band_eV": {"HSE06": 0.24, "r2SCAN": -0.02}, "below_conduction_band_in_HSE06_eV": 0.52}, {"transition": "(0/-1)", "above_valence_band_eV": {"HSE06": 0.67, "r2SCAN": 0.42}, "below_conduction_band_in_HSE06_eV": 0.09}, {"transition": "(-1/-2)", "above_valence_band_eV": {"HSE06": 0.5, "r2SCAN": 0.31}, "below_conduction_band_in_HSE06_eV": 0.26}], "parts_alone": {"Si_Sb": {"stable_charges_in_HSE06": [-1], "charge_transition_levels": []}, "v_Sb": {"stable_charges_in_HSE06": [1, -1], "charge_transition_levels": [{"transition": "(+1/-1)", "above_valence_band_eV": {"HSE06": 0.4, "r2SCAN": 0.19, "r2SCAN_in_the_large_cell": 0.18}, "below_conduction_band_in_HSE06_eV": 0.36}], "levels_of_metastable_charges_between": [{"transition": "(+1/0)", "above_valence_band_eV": {"HSE06": 0.51, "r2SCAN": 0.27, "r2SCAN_in_the_large_cell": 0.27}, "below_conduction_band_in_HSE06_eV": 0.25}, {"transition": "(0/-1)", "above_valence_band_eV": {"HSE06": 0.29, "r2SCAN": 0.12, "r2SCAN_in_the_large_cell": 0.09}, "below_conduction_band_in_HSE06_eV": 0.46}], "levels_at_or_just_beyond_an_edge_in_HSE06": [{"transition": "(+3/+1)", "above_valence_band_eV": {"HSE06": -0.08, "r2SCAN": -0.31, "r2SCAN_in_the_large_cell": -0.31}, "below_conduction_band_in_HSE06_eV": 0.84}, {"transition": "(-1/-2)", "above_valence_band_eV": {"HSE06": 0.83, "r2SCAN": 0.61, "r2SCAN_in_the_large_cell": 0.59}, "below_conduction_band_in_HSE06_eV": -0.07}]}}, "states": [{"method": "HSE06, with r²SCAN's change to the finer mesh in its energy", "charge": 2, "stable_for_fermi_levels_eV": [0.0, 0.09], "net_spin_μB": 0, "structure": "One Si lies on a 4-fold site of Sb, with 4 Ga at 2.39 to 2.46 Å. A 4-fold site of Sb is empty, 4.41 Å from the Si.", "energy_eV": {"HSE06": 12344.718}, "of_which_Kumagai_Oba_correction_eV": 0.055, "nearest_atoms": ["Si 1.56 -0.03 -1.56", "Ga 0.41 1.72 -0.41", "Ga 0.11 -1.36 -2.98", "Ga 2.98 -1.36 -0.10", "Ga 2.95 1.46 -2.94", "Ga -3.40 -1.84 -0.31", "Ga 0.31 -1.84 3.40", "Ga -3.42 1.89 3.42"]}, {"method": "HSE06, with r²SCAN's change to the finer mesh in its energy", "charge": 1, "stable_for_fermi_levels_eV": null, "net_spin_μB": 1, "structure": "One Si lies on a 4-fold site of Sb, with 4 Ga at 2.39 to 2.46 Å. A 4-fold site of Sb is empty, 4.39 Å from the Si. Its largest moments, in μB, are 0.47 on Ga.", "energy_eV": {"HSE06": 12344.959}, "of_which_Kumagai_Oba_correction_eV": -0.037}, {"method": "HSE06, with r²SCAN's change to the finer mesh in its energy", "charge": 0, "stable_for_fermi_levels_eV": [0.09, 0.59], "net_spin_μB": 0, "structure": "One Si lies on a 4-fold site of Sb, with 4 Ga at 2.39 to 2.46 Å. A 4-fold site of Sb is empty, 4.41 Å from the Si.", "energy_eV": {"HSE06": 12344.893}, "of_which_Kumagai_Oba_correction_eV": 0, "nearest_atoms": ["Si 1.56 0.02 1.56", "Ga -3.02 -1.05 -2.61", "Ga -3.03 1.08 -0.47", "Ga 0.38 -1.69 0.38", "Ga 0.05 1.39 2.89", "Ga 2.97 1.36 0.10", "Ga 2.95 -1.46 2.95", "Ga 0.24 1.79 -3.35"]}, {"method": "HSE06, with r²SCAN's change to the finer mesh in its energy", "charge": -1, "stable_for_fermi_levels_eV": null, "net_spin_μB": 1, "structure": "One Si lies on a 4-fold site of Sb, with 4 Ga at 2.40 to 2.45 Å. A 4-fold site of Sb is empty, 4.41 Å from the Si. Its largest moments, in μB, are 0.41 on Ga.", "energy_eV": {"HSE06": 12345.564}, "of_which_Kumagai_Oba_correction_eV": 0.165}, {"method": "HSE06, with r²SCAN's change to the finer mesh in its energy", "charge": -2, "stable_for_fermi_levels_eV": [0.59, 0.76], "net_spin_μB": 0, "structure": "One Ga lies between the sites, with 2 Ga at 2.60 Å and 1 Sb at 2.83 Å. One Si lies on a 4-fold site of Sb, with 4 Ga at 2.40 to 2.45 Å. A 4-fold site of Sb is empty, 1.22 Å from the Ga and 4.40 Å from the Si. A 4-fold site of Ga is empty, 1.79 Å from the Ga and 5.11 Å from the Si. The two empty sites are 2.66 Å apart. Those two atoms are 5.09 Å apart.", "energy_eV": {"HSE06": 12346.065}, "of_which_Kumagai_Oba_correction_eV": 0.455, "nearest_atoms": ["Ga 1.15 -1.03 -0.25", "Si -1.95 2.92 0.54", "Sb -1.64 -3.01 0.53", "Sb -1.65 -0.27 -2.19", "Ga 2.40 -1.78 1.90", "Ga -0.78 1.75 2.26", "Ga 2.38 1.14 -0.99", "Ga -0.47 4.31 -0.81", "Ga -3.25 1.39 -0.86", "Ga -3.32 4.31 2.04", "Sb 1.24 -3.04 -2.24"], "next_state_found": {"method": "HSE06, with r²SCAN's change to the finer mesh in its energy", "higher_by_eV": {"HSE06": 0.11}, "net_spin_μB": 0, "structure": "One Si lies on a 4-fold site of Sb, with 4 Ga at 2.40 to 2.45 Å. A 4-fold site of Sb is empty, 4.39 Å from the Si. Of the host's other atoms, these have drawn together: Ga–Ga from 4.34 to 2.79 Å."}}, {"method": "HSE06, with r²SCAN's change to the finer mesh in its energy", "charge": -3, "stable_for_fermi_levels_eV": null, "net_spin_μB": 1, "structure": "One Si lies on a 4-fold site of Sb, with 4 Ga at 2.40 to 2.45 Å. A 4-fold site of Sb is empty, 4.38 Å from the Si. Its largest moments, in μB, are 0.16 on Ga and 0.16 on Ga.", "energy_eV": {"HSE06": 12347.165}, "of_which_Kumagai_Oba_correction_eV": 0.837}, {"method": "HSE06, with r²SCAN's change to the finer mesh in its energy", "charge": -4, "stable_for_fermi_levels_eV": null, "net_spin_μB": 0, "structure": "One Si lies on a 4-fold site of Sb, with 4 Ga at 2.40 to 2.45 Å. A 4-fold site of Sb is empty, 4.39 Å from the Si. Of the host's other atoms, these have drawn together: Ga–Ga from 4.34 to 2.90 Å and Ga–Ga from 4.34 to 2.89 Å.", "energy_eV": {"HSE06": 12348.203}, "of_which_Kumagai_Oba_correction_eV": 1.343}], "search": {"charges_tried": [-4, -3, -2, -1, 0, 1, 2, 3, 4], "r2SCAN_relaxations_in_the_small_cell": 362, "r2SCAN_relaxations_in_the_main_cell": 95, "HSE06_relaxations": 16}, "host_crystal": {"lattice": "relaxed in r²SCAN", "primitive_cell_Å": ["3.0663 -3.0663 0.0000", "-3.0662 0.0000 -3.0659", "3.0663 3.0663 0.0000"], "atoms_Å": ["Ga 3.0663 3.0663 0.0000", "Sb 1.5332 -1.5332 -1.5330"], "static_permittivity_in_r2SCAN_xx_yy_zz": [16.8, 16.8, 16.8], "supercells": {"small": {"atoms": 64, "nearest_image_Å": 12.3}, "main": {"atoms": 216, "nearest_image_Å": 18.4, "matrix": [[3, 6, 3], [3, 0, 3], [3, 0, -3]], "k_point": [0.23, -0.23, -0.25]}, "large": {"atoms": 384, "nearest_image_Å": 24.5}}}, "notes_on_the_results": {"notes_with_values_in_HSE06_unless_they_name_another_method": ["Si_Sb–v_Sb(-2) is metastable: in r²SCAN the same atoms are 0.29 eV lower as another defect, which isn't counted and wasn't itself searched. There: One Ga lies 0.40 Å from a 4-fold site of Sb, with 3 Ga at 2.44 to 2.48 Å. One Si lies on a 4-fold site of Sb, with 4 Ga at 2.42 to 2.45 Å. A 4-fold site of Ga is empty, 3.05 Å from the Ga and 6.65 Å from the Si. Those two atoms are 3.94 Å apart.", "Si_Sb–v_Sb(-2) has more of the host's atoms off their sites than at +2, so its further carriers may be held by the rearranged host as much as by the defect.", "In r²SCAN, at some Fermi levels, the atoms of Si_Sb–v_Sb are lower as another defect of charge -3, which isn't counted. There: One Ga lies 0.36 Å from a 4-fold site of Sb, with 3 Ga at 2.45 to 2.46 Å. One Si lies on a 4-fold site of Sb, with 4 Ga at 2.42 to 2.43 Å. A 4-fold site of Ga is empty, 3.00 Å from the Ga and 5.07 Å from the Si. Those two atoms are 4.25 Å apart. Its largest moments, in μB, are 0.14 on Sb and 0.10 on Sb.", "v_Sb(-1) is metastable: in r²SCAN the same atoms are 0.49 eV lower as another defect, which isn't counted and wasn't itself searched. There: One Ga lies 0.33 Å from a 4-fold site of Sb, with 3 Ga at 2.44 to 2.47 Å. A 4-fold site of Ga is empty, 2.99 Å from the Ga.", "v_Sb(-2) is metastable: in r²SCAN the same atoms are 0.91 eV lower as another defect, which isn't counted and wasn't itself searched. There: One Ga lies 0.34 Å from a 4-fold site of Sb, with 3 Ga at 2.44 to 2.45 Å. A 4-fold site of Ga is empty, 3.00 Å from the Ga. Its largest moments, in μB, are 0.11 on Sb and 0.10 on Sb.", "In HSE06, for Fermi levels from 0.31 to 0.76 eV, the atoms of v_Sb are lowest at the charge -3, by up to 1.06 eV, with an atom on or near another's site. That is taken as another defect and isn't counted, so the charges that are given as stable there are only metastable. There: One Ga lies 0.33 Å from a 4-fold site of Sb, with 3 Ga at 2.45 Å. A 4-fold site of Ga is empty, 2.98 Å from the Ga."]}, "run_times": ["search of many r²SCAN relaxations, four at a time, in the small cell, 14 runs (63 to 64 atoms): 566 to 3,351 s each on 16 vCPUs (AMD EPYC, Intel Xeon).", "r²SCAN relaxation, in the main cell, 97 runs: 6 to 32 s each on one H100.", "HSE06 band edges, in the primitive cell (2 atoms): 10 s on 32 vCPUs (AMD EPYC).", "r²SCAN band edges, in the primitive cell, 2 runs (2 atoms): 6 to 26 s each on 32 vCPUs (AMD EPYC).", "HSE06 relaxation, in the main cell, 17 runs: 19 to 88 s each on one H100.", "r²SCAN single point, in the main cell on 2×2×2 k-points, 20 runs: 12 to 24 s each on one H100.", "r²SCAN single point, in the main cell, 9 runs: 5 to 9 s each on one H100.", "r²SCAN single point, in the main cell: 356 s on 16 vCPUs (AMD EPYC).", "r²SCAN relaxation, in the large cell, 4 runs: 14 to 20 s each on one H100."]}